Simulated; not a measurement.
{"material": "amorphous In₈₈Al₆Si₆ oxide", "nominal_atomic_percent": {"Al": 2.37, "In": 34.78, "O": 60.47, "Si": 2.37}, "how_its_cells_were_made": "The learned potential PET-MAD-S 1.6 cooled 6 melts of about 100 atoms (starting temperature 3100 to 3600 K) at 75 to 220 K/ps, with its pressure corrected to DFT's, to 45% of their starting temperature, and then to 300 K in a few ps. VASP, in r²SCAN+rVV10 without spin, then relaxed each glass's atoms and volume at 0 K. Springs kept the hot anions from pairing. So fast a quench leaves more disorder than a real glass has, and the composition may really crystallise or unmix.", "cell": "Number 5 of 6. One cell's values scatter about the glass's.", "atoms_in_the_cell": {"Al": 2, "In": 34, "O": 60, "Si": 3}, "structure": {"method": "A learned potential's quench, last relaxed in r²SCAN+rVV10 by our DFT code.", "cubic_cell_side_angstrom": 10.873, "positions_angstrom": {"Al": [[7.6, 7.3, 6.48], [3.0, 0.38, 5.57]], "In": [[0.37, 5.04, 2.61], [7.0, 7.81, 9.47], [9.43, 7.3, 3.99], [4.88, 9.23, 4.74], [3.42, 3.93, 2.46], [6.14, 6.26, 3.92], [6.21, 3.3, 2.43], [10.68, 5.16, 6.47], [2.69, 5.38, 5.53], [4.46, 0.48, 2.21], [9.62, 9.35, 6.81], [0.91, 8.17, 0.62], [0.29, 2.23, 4.68], [2.01, 2.32, 7.45], [5.52, 2.22, 5.28], [0.79, 10.78, 9.24], [4.41, 5.96, 0.27], [8.17, 3.82, 4.94], [6.92, 2.04, 10.37], [5.96, 4.37, 7.8], [8.64, 5.75, 1.05], [6.47, 10.44, 7.63], [10.67, 3.24, 10.01], [9.12, 2.05, 2.13], [1.93, 5.73, 9.14], [3.99, 10.14, 9.79], [6.32, 8.65, 1.63], [4.63, 7.17, 7.35], [2.92, 7.43, 2.91], [8.97, 1.98, 7.64], [3.7, 2.57, 10.22], [0.15, 10.0, 3.22], [7.75, 10.8, 4.51], [1.7, 8.45, 6.26]], "O": [[5.94, 0.06, 5.7], [4.42, 5.14, 6.6], [7.34, 2.02, 3.86], [2.41, 5.45, 3.45], [0.36, 7.06, 9.7], [1.67, 8.93, 2.43], [9.54, 6.99, 7.43], [0.56, 9.43, 7.66], [1.47, 3.23, 2.5], [5.87, 0.58, 9.26], [0.13, 1.77, 8.44], [1.32, 0.89, 5.89], [6.17, 6.98, 0.27], [0.04, 8.81, 4.96], [8.1, 5.98, 5.31], [9.59, 10.46, 9.59], [2.57, 6.83, 0.91], [8.59, 2.82, 9.44], [8.49, 0.27, 6.65], [3.37, 9.75, 6.45], [9.85, 3.48, 3.49], [10.84, 5.88, 4.57], [5.41, 1.99, 0.93], [5.19, 8.85, 8.57], [10.4, 4.91, 8.57], [5.92, 7.64, 5.71], [7.73, 8.74, 7.71], [1.95, 3.66, 9.11], [7.71, 6.94, 2.62], [3.18, 7.45, 5.12], [7.76, 9.15, 0.11], [8.25, 0.74, 0.78], [8.66, 6.52, 9.96], [1.58, 6.38, 7.09], [3.85, 6.39, 9.13], [4.7, 9.81, 0.83], [2.0, 9.5, 10.25], [8.3, 8.66, 5.2], [3.57, 10.68, 3.99], [5.15, 5.16, 2.19], [6.32, 10.14, 3.13], [7.0, 2.92, 6.71], [10.45, 4.63, 0.65], [6.18, 4.26, 4.43], [1.45, 3.73, 5.89], [2.87, 0.99, 9.04], [4.46, 2.38, 3.41], [0.08, 1.77, 0.77], [3.76, 1.83, 6.28], [1.16, 0.92, 3.1], [4.95, 7.81, 3.08], [9.75, 3.21, 6.15], [5.5, 3.54, 9.57], [3.25, 4.24, 0.44], [2.78, 1.41, 1.04], [10.16, 9.68, 1.2], [6.69, 6.33, 7.84], [9.58, 0.57, 3.73], [10.36, 6.9, 2.04], [7.89, 3.69, 1.3]], "Si": [[1.38, 1.77, 1.75], [8.98, 10.24, 0.2], [9.92, 6.44, 8.95]]}}, "density": {"method": "The volume that VASP's r²SCAN+rVV10 gave after the learned potential's quench.", "known_error": "It was 4% from the measured density (root mean square) in 45 oxide glasses and dense films.", "g_per_cm3": 6.46}, "thermal_conductivity": {"method": "Calculated by the harmonic theory of Allen and Feldman, in r²SCAN+rVV10 without spin, by our plane-wave PAW DFT code. That relaxed the cell's atoms again at its volume, to 0.003 eV/Å, and found its force constants by perturbation theory, at 500 eV and Γ. They were interpolated to 4×4×4 wavevectors, with the long-ranged forces of the Born charges. A mode's diffusivity sums its couplings to the others by the heat flux, and we gave that sum's delta function a Gaussian's standard deviation of 1 meV, which is four spacings of the lower half of the modes. The modes have Bose–Einstein statistics, and the structure is frozen at every temperature. Anharmonicity, the long free paths of sound waves, any electrons' heat and a film's interfaces are left out.", "known_error": "It usually reads low, and it failed its check on films. For about 55 bulk oxide glasses at room temperature, it gave a median 0.8 of the measured value, and 0.65 to 1.1 for eight in ten. About a quarter of those were measured as diffusivities, which we multiplied by our own heat capacities. For 19 oxide and nitride films the median was 0.8 too, but that range was 0.5 to 1.6, and it predicted the changes between one laboratory's films no better than assuming none. In–Zn and In–Ga–Zn oxides read 0.45 to 0.75, and no oxide of Hf or Zr could be checked. Other temperatures are nearly unchecked, and the cold values can be much lower still, as Si₃N₄'s was at 100 K.", "at_300_k_w_per_m_k": 0.733, "along_x_y_and_z_at_300_k_w_per_m_k": [0.752, 0.696, 0.751], "by_temperature_w_per_m_k": {"100 K": 0.421, "150 K": 0.549, "200 K": 0.635, "250 K": 0.693, "300 K": 0.733, "400 K": 0.781, "500 K": 0.807, "600 K": 0.823}}, "dielectric_response": {"method": "Perturbation theory in r²SCAN+rVV10 by our DFT code, on a shifted 2×2×2 mesh, with the ions' part from the harmonic modes at Γ. One soft mode can dominate that part in a cell.", "known_error": "These weren't themselves checked against measurements. In 356 oxide cells both constants were a median 2% above those of a method in VASP, whose static constant erred by about 25% against measured oxides. That one was 1.6 to 1.8 times too high for five of nine films with much La or Zr, and only 0.4 to 0.6 of the four highest measured constants, those of Nb₂O₅, SrTa₂O₆, LaLuO₃ and a bismuth borate.", "electronic_dielectric_constant": 4.27, "static_dielectric_constant": 15.0, "mean_born_charges_e": {"Al": 2.88, "In": 3.26, "O": -2.11, "Si": 3.29}}, "notes_on_the_results": {"remarks": ["3 of the 6 melts showed Bragg peaks at first, and ended amorphous only when cooled again, faster."]}, "run_times": ["r²SCAN+rVV10 relaxation, perturbation theory with a field and Allen–Feldman sums in our DFT code (99 atoms): 617 s on 16 vCPUs (AMD EPYC)."]}